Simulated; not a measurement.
{"formula": "Ba7Pd2Ag2", "space_group": "Imm2", "property": "magnetic ground state among collinear orders", "method": {"name": "r²SCAN", "program": "dft", "known_error": "On metals with no moment on V to Ni or in an f shell in our tests, it told rightly whether a magnet has a net moment or is an antiferromagnet in 4 of 7, gave moments to 7 of 18 that have no magnetic order, and made weak magnets' moments several times too large. Its competing phases and elements may have used any of our builds. Put on one zero, their energies agreed within 0.13 meV per atom in nine of ten, but about one magnetic run in fifty ended in another state."}, "notes": ["The moments are spins alone, and a site's is that within a sphere whose radius is about 0.4 of its atom's shortest bond.", "A label such as Ba1 counts that element's sites, in the structure's order."], "caution": "Some of these results are doubtful; see the notes after them.", "values": {"magnetic_order": "ferromagnetic", "kind_of_order_is_decided_in_this_method": false, "net_moment_μB_per_formula_unit": 0.77, "magnetisation_T": 0.02, "site_moments_μB": {"Ba1": 0.06, "Ba3": 0.03}, "spin_polarisation_at_fermi_level_percent": -1, "list_of_orders": [{"order": "parallel spins", "energy_meV_per_magnetic_atom": 0}, {"order": "no moments", "energy_meV_per_magnetic_atom": 9.9}]}, "structure": {"cell": {"a": 4.623, "b": 17.487, "c": 10.877}, "sites": [["Ba", "2a", 0, 0, 0], ["Ba", "4d", 0, 0.1183, 0.4036], ["Ba", "4d", 0, 0.3129, 0.6089], ["Ba", "4d", 0, 0.3617, 0.245], ["Pd", "4d", 0, 0.241, 0.9098], ["Ag", "2a", 0, 0, 0.6643], ["Ag", "2b", 0, 0.5, 0.7346]], "relaxed_in": "r²SCAN", "starting_structure": "a calculated one from the Alexandria database"}, "ground_state": {"method": "r²SCAN", "program": "dft", "energy_above_hull_meV_per_atom": 65}, "notes_on_the_results": {"notes": ["By their coarse meshes of k-points, the list's energies can be several meV off.", "The polarisation is averaged over about 0.1 eV, and is negative since it favours the minority spin.", "The magnetic order is undecided, since the lowest states are too close to rank with confidence. One of them has a net moment of 0.4 μB per formula unit, and the values are for another. DFT often gives a metal weak moments that the real one lacks, so this one's may not be real.", "No state is clearly lower than this one, of those found from seven collinear starts. The list's distances and energies, per magnetic atom, are from rougher runs with fewer k-points, on the structure relaxed from parallel spins. With the two compared states relaxed and with the full k-points, the best other state lies 6.2 meV per magnetic atom higher. Most of the moment lies outside the spheres of the atoms that count as magnetic, so these energies aren't couplings between those atoms' spins. One rougher run, whose opposed spins are slight within the atomic spheres, ended 0.1 meV per magnetic atom below parallel spins, and isn't counted among the other states. So parallel spins may lead by less or not at all. The atoms that count as magnetic here are 3/7 of the Ba."]}}